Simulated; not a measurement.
{"formula": "MnFeSbO6", "space_group": "P4_2nm", "property": "magnetic ground state among collinear orders", "method": {"name": "r²SCAN+U (U = 1.7 eV on Mn and 2.5 eV on Fe)", "program": "dft", "known_error": "On oxides and halides with a U in our tests, it told rightly whether a magnet has a net moment or is an antiferromagnet in 158 of 184, missed measured ordered moments by 0.3 μB on average, and gave an order to 10 of 11 that really have none. Its competing phases and elements may have used any of our builds. Put on one zero, their energies agreed within 0.13 meV per atom in nine of ten, but about one magnetic run in fifty ended in another state."}, "notes": ["The moments are spins alone, and a site's is that within a sphere whose radius is about 0.4 of its atom's shortest bond.", "A label such as O1 counts that element's sites, in the structure's order.", "The values with spin–orbit coupling rest on a further run, with no atom moved and the spins started along c. All the others leave it out.", "In our tests on oxides, the gap in r²SCAN with a U missed measured ones by 0.5 eV on average, and was about as often too wide as too narrow."], "caution": "Some of these results are doubtful; see the notes after them.", "values": {"magnetic_order": "antiferromagnetic", "kind_of_order_is_decided_in_this_method": true, "net_moment_μB_per_formula_unit": 0.0, "site_moments_μB": {"Mn": [2.66, -2.66], "Fe": [4.0, -4.0], "O1": [0.08, -0.08], "O2": [0.07, -0.07, 0.05, -0.05], "O3": [0.07, -0.07]}, "with_spin_orbit": {"sizes_of_spin_moments_μB": {"Mn": 2.66, "Fe": 4.0}}, "without_it_on_the_same_k_points": {"sizes_of_spin_moments_μB": {"Mn": 2.66, "Fe": 4.0}}, "list_of_orders": [{"order": "the ground state's order (spins opposed in none of the Fe–Mn pairs at 3.00 Å, half at 3.57 Å, half of the Mn–Mn pairs at 4.57 Å and none of the Fe–Mn pairs at 6.05 Å)", "energy_meV_per_magnetic_atom": -1.3}, {"order": "spins opposed in none of the Fe–Mn pairs at 3.00 Å, half at 3.57 Å, half of the Mn–Mn pairs at 4.57 Å and all of the Fe–Mn pairs at 6.05 Å", "energy_meV_per_magnetic_atom": -0.9}, {"order": "spins opposed in none of the Fe–Mn pairs at 3.00 Å, half at 3.57 Å, all of the Mn–Mn pairs at 4.57 Å and all of the Fe–Mn pairs at 6.05 Å", "energy_meV_per_magnetic_atom": -0.3}, {"order": "parallel spins", "energy_meV_per_magnetic_atom": 0}, {"order": "spins opposed in all of the Fe–Mn pairs at 3.00 Å, half at 3.57 Å, all of the Mn–Mn pairs at 4.57 Å and none of the Fe–Mn pairs at 6.05 Å", "energy_meV_per_magnetic_atom": 0.5}, {"order": "Fe opposed to Mn (spins opposed in all of the Fe–Mn pairs at 3.00 Å, all at 3.57 Å, none of the Mn–Mn pairs at 4.57 Å and all of the Fe–Mn pairs at 6.05 Å)", "energy_meV_per_magnetic_atom": 10.5}]}, "structure": {"cell": {"a": 4.563, "c": 9.05}, "sites": [["Mn", "2a", 0, 0, 0], ["Fe", "2a", 0, 0, 0.3322], ["Sb", "2a", 0, 0, 0.6654], ["O", "4c", 0.192, 0.192, 0.1604], ["O", "4c", 0.1896, 0.1896, 0.8381], ["O", "4c", 0.2028, 0.2028, 0.501]], "relaxed_in": "r²SCAN+U (U = 1.7 eV on Mn and 2.5 eV on Fe)", "starting_structure": "a guess, made by putting other elements into another crystal's structure, and relaxing or resizing it with learned potentials"}, "ground_state": {"method": "r²SCAN+U", "program": "dft", "energy_above_hull_meV_per_atom": 8}, "notes_on_the_results": {"notes": ["By their coarse meshes of k-points, the list's energies can be several meV off.", "Spins are parallel out to 3.01 Å, and opposed in half of the Fe–Mn pairs at 3.57 Å and in half of the Fe–Fe pairs at 4.56 Å. The spins form (100) layers 2.3 Å apart, two up and two down.", "This is the lowest state found from 16 collinear starts. The list's distances and energies, per Mn or Fe atom, are from rougher runs with fewer k-points, on the structure relaxed from parallel spins. With the two compared states relaxed and with the full k-points, this state lies 2.5 meV per Mn or Fe atom below parallel spins. The list leaves out further states, from +0.8 up."]}}